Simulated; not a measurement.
{"formula": "Cd2(C4O4)(OH)2", "space_group": "Pbca", "property": "band gap", "method": {"name": "HSE06, without phonons or spin–orbit coupling, but for the values that name the coupling", "program": "dft", "known_error": "In our tests on 150 semiconductors to which it gave 1 to 4 eV, HSE06 missed the measured gap by 0.3 eV on average, and was up to about 1 eV too narrow in ionic ones."}, "notes": ["HSE06's band edges were sought on its k-mesh, at points where the ground state's bands lie at or near their edges, and where its own levels pointed to a narrower gap. So a place that symmetry doesn't fix is usually taken from those bands, and is only rough.", "Coordinates of k are in the reciprocal axes of the conventional cell."], "structure": {"cell": {"a": 5.797, "b": 15.785, "c": 6.858}, "sites": [["Cd", "8c", 0.0314, 0.1913, 0.1005], ["H", "8c", 0.2037, 0.6795, 0.7291], ["C", "8c", 0.0853, 0.0492, 0.4326], ["C", "8c", 0.1325, 0.541, 0.9603], ["O", "8c", 0.152, 0.7317, 0.6674], ["O", "8c", 0.1891, 0.1092, 0.3503], ["O", "8c", 0.2084, 0.0898, 0.9087]], "relaxed_in": "r²SCAN+rVV10", "starting_structure": "a measured one from the Crystallography Open Database"}, "values": {"band_gap_eV": 3.54, "gap_type": "indirect", "valence_top_at": "near k = (0, 0, 0.38)", "conduction_bottom_at": "Γ", "least_direct_gap_eV": 3.7, "least_direct_gap_at": "Γ", "band_gap_with_spin_orbit_eV": 3.54}, "ground_state": {"method": "r²SCAN+rVV10", "program": "dft", "energy_above_hull_meV_per_atom": 245, "band_gap_eV": 2.43, "magnetic_order": "none"}, "notes_on_the_results": {"notes": ["Spin–orbit coupling doesn't change the gap in r²SCAN on this structure, and so is taken not to change HSE06's."]}, "run_times": {"this_property": ["HSE06 single point with band energies (56 atoms, 18 k-points, bands at 7 k-points): 35 s on 32 vCPUs (AMD EPYC).", "r²SCAN single point (56 atoms, 18 k-points): 25 s on 4 vCPUs (AMD EPYC).", "r²SCAN single point (56 atoms, 72 k-points): 18 s on 16 vCPUs (AMD EPYC).", "r²SCAN single point with band energies, 2 runs (56 atoms, 18 k-points): 13 s (bands at 11 k-points) and 65 s (bands at 49 k-points) on 16 vCPUs.", "r²SCAN+SOC single point with band energies (56 atoms, 18 k-points, with a search for the band edges over many further k-points): 43 s on 16 vCPUs (AMD EPYC).", "Together these used 57 vCPU-minutes.", "Of these, the runs added for a study of the band edges with spin–orbit coupling (methods run: r²SCAN, r²SCAN+SOC) used 39 vCPU-minutes.", "A calculation may also rest on runs that weren't added for it."]}}